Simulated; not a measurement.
{"material": "amorphous SiO₂/largely crystalline HfO₂ with an oxide layer of 75% Ta and 25% Sr", "family": "dipole layers between amorphous silica and largely crystalline hafnia", "design": {"dopant": "Ta", "codopant": "Sr", "share": 25}, "added_cations_1e14_per_cm2": {"Sr": 1.81, "Ta": 5.44}, "method": "Learned potentials made this structure. NEP89 quenched the two films, and PET-MAD relaxed them, and then, with every mass set to 25 u, melted the middle of the stack at 5000 K, held it at 3200 K for 4.5 ps, cooled it to 1400 K in 9 ps and then to 100 K, and relaxed it. r²SCAN at 500 eV (PAW, Γ point, dipole correction) then relaxed it for up to 12 steps, towards 0.12 eV/Å. Atoms tagged 0 stayed where the potentials put them, and those tagged 2 moved as one body. The undoped stacks' and crystalline oxides' values were calculated beforehand in the DFT code, with the same PAW files. A threshold shift is the vacuum step of a blank, which is the same stack with a layer of HfO₂, less this stack's.", "check_against_measurements": "This method missed its check: for six elements, differences between mean shifts were 0.32 V off, where 0.25 was allowed and predicting no change gives 0.44. That supports a large change's direction, and not its size. The other quantities are unchecked. Measured with Sr alone, in other stacks: the most negative of five caps of unknown dose (Kirsch et al., Applied Physics Letters, 2008), whose shifts were 0.25 to 0.6 V in size (Sivasubramani et al., VLSI Symposium 2007).", "limits": "There is no silicon channel, gate metal or fixed charge, and the layer was put at the interface by hand. The potentials have no explicit long-range electrostatics. PET-MAD's energies favour large dipoles more than r²SCAN's do, so it probably exaggerates differences between layers. The slab's free faces can set its gap. The melt's height is fixed by an assumed volume for each oxide, which the added thickness mostly repeats.", "note": "This is one small glass. Its step scatters from glass to glass by 0.6 to 1.2 V, depending on the layer, so only the mean of many is a prediction. A state's shares are as the DFT code divides it among the atoms, and another division would give other shares.", "zero_of_the_shifts": "The blank only adds HfO₂ to HfO₂, which should shift nothing, yet its vacuum step lies 0.26 ± 0.05 V from that of the stack with no layer, for an unknown cause. So the zero of these shifts is unsure by about that much, and those from the blank were mostly more negative than the measured ones.", "threshold_shift_of_all_cells_V": {"mean": -0.465, "standard_error": 0.065, "cells": 127, "mean_from_the_stack_with_no_layer": -0.205}, "r2SCAN": {"vacuum_step_hafnia_less_silica_eV": -0.97, "slab_gap_eV": 4.104, "highest_filled_state_shares": {"Si": 0.0, "O": 0.96, "Hf": 0.03, "Ta": 0.01, "Sr": 0.0}, "lowest_empty_state_shares": {"Si": 0.0, "O": 0.37, "Hf": 0.11, "Ta": 0.52, "Sr": 0.0}, "threshold_shift_V": -1.051, "largest_force_left_eV_per_angstrom": 0.071, "dopants": {"Sr": {"effective_coordination_number": 5.37, "oxygen_bond_angstrom": 2.497, "share_of_its_oxygens_on_Si": 0.2, "share_of_its_oxygens_on_Hf": 0.6}, "Ta": {"effective_coordination_number": 5.28, "oxygen_bond_angstrom": 1.962, "share_of_its_oxygens_on_Si": 0.21, "share_of_its_oxygens_on_Hf": 0.57}}, "Si_O_Si_bridges": 45, "oxygens_on_one_Si": 6, "O_O_bonds": 0}, "structure_from_the_learned_potentials": {"cell_angstrom": [10.5, 10.5, 29.0], "elements": "Si O O Si O O Si O O O O O O O O O O O Si Si O Si O O O O Si Si O O Si O O Si Si O Si O Si Si O O O O Si Si O O O O O O O Si Si O O O Si Si Si O O Si O O O Si O O O Si O Hf Hf O Hf O O O Hf O O Hf O O O O O O Hf Hf Hf O O O O Hf O Hf Hf O O Hf Hf O O Hf O Hf Hf O Hf O Hf O Hf O O O O O Hf O O Hf O O O Hf O O O O O O O O O O O Hf O Hf Ta Sr O O O O O O O Ta O O O O O Ta O O Ta O Ta O O Ta Sr", "tags": "1101100101110010011011110110010001000101000001111001001000110110100010101112221221122122211212112222111212211222211211112211221211212112212211121111111111111111111111111", "positions_angstrom": [[3.983, 9.801, 11.286], [3.484, 6.586, 9.679], [6.627, 9.704, 5.194], [9.306, 1.933, 11.759], [6.01, 7.206, 13.894], [6.718, 4.893, 7.388], [4.509, 2.993, 8.101], [5.871, 2.963, 8.995], [7.6, 8.615, 7.486], [0.088, 0.917, 12.1], [4.226, 5.706, 12.215], [6.794, 9.688, 9.956], [5.556, 5.339, 5.051], [1.045, 4.351, 5.712], [4.023, 9.846, 9.68], [8.348, 3.036, 8.051], [1.243, 9.675, 5.325], [7.787, 4.651, 9.858], [0.543, 6.112, 10.724], [0.204, 8.68, 6.101], [3.817, 8.254, 11.709], [6.943, 10.253, 11.479], [2.755, 0.2, 11.917], [0.558, 7.308, 9.637], [4.457, 6.346, 7.17], [2.515, 7.342, 19.758], [3.351, 6.724, 11.318], [7.862, 9.688, 6.271], [9.864, 2.401, 6.014], [0.886, 4.651, 10.118], [4.021, 10.445, 8.211], [7.293, 3.114, 5.603], [2.915, 6.08, 5.078], [0.66, 3.112, 9.67], [3.371, 5.82, 8.233], [4.822, 3.277, 6.522], [7.117, 3.914, 8.632], [7.924, 1.04, 11.598], [1.555, 5.878, 5.967], [7.983, 5.958, 10.767], [3.652, 4.265, 8.65], [3.831, 10.454, 5.09], [1.917, 5.953, 7.548], [3.85, 1.557, 8.3], [6.113, 4.17, 6.049], [1.376, 0.654, 11.127], [7.562, 7.182, 9.774], [8.98, 3.912, 16.566], [5.345, 0.024, 11.883], [1.891, 1.73, 5.943], [5.171, 9.845, 7.229], [1.712, 2.042, 10.337], [8.015, 0.734, 6.759], [0.844, 2.901, 6.448], [6.804, 8.595, 13.948], [9.223, 9.119, 5.593], [2.683, 10.059, 7.375], [0.941, 3.118, 8.061], [0.215, 8.839, 9.292], [7.756, 8.65, 9.134], [2.395, 0.167, 5.888], [1.772, 6.496, 11.72], [7.448, 9.104, 12.539], [8.362, 2.306, 6.58], [1.108, 9.921, 10.096], [4.749, 7.971, 5.171], [0.517, 7.113, 5.71], [4.431, 6.442, 5.556], [9.19, 9.201, 9.645], [0.293, 8.938, 7.708], [9.742, 2.594, 10.319], [5.069, 9.499, 5.63], [0.394, 2.784, 18.146], [6.707, 2.062, 19.842], [9.125, 0.162, 18.265], [3.829, 9.136, 22.13], [4.946, 7.387, 22.419], [6.311, 0.384, 23.891], [5.251, 7.401, 20.281], [3.827, 5.641, 22.13], [4.944, 0.386, 22.416], [2.524, 0.37, 20.039], [5.055, 5.555, 18.294], [7.61, 9.13, 23.519], [3.829, 2.138, 22.128], [10.493, 7.256, 20.227], [9.079, 5.633, 22.13], [6.355, 2.13, 21.932], [8.754, 0.38, 23.941], [2.778, 2.061, 18.125], [9.339, 7.336, 18.322], [2.361, 9.134, 23.523], [1.333, 5.598, 19.872], [3.505, 3.888, 23.942], [2.568, 5.443, 18.159], [7.697, 0.418, 16.722], [8.754, 3.879, 23.94], [4.943, 3.889, 22.416], [8.758, 7.382, 23.947], [7.606, 2.129, 23.517], [4.074, 0.433, 18.58], [10.459, 0.504, 20.144], [2.376, 0.956, 15.36], [2.358, 2.136, 23.518], [3.756, 7.284, 17.986], [1.062, 3.887, 23.892], [9.08, 9.13, 22.13], [1.458, 9.119, 19.8], [7.745, 5.18, 14.534], [10.198, 7.382, 22.422], [10.194, 3.881, 22.417], [1.109, 9.125, 21.939], [7.609, 5.631, 23.519], [10.44, 2.47, 15.022], [6.732, 8.931, 19.89], [3.51, 7.389, 23.949], [1.352, 2.073, 19.831], [7.725, 4.142, 19.604], [5.329, 2.256, 18.406], [5.207, 0.514, 20.31], [6.357, 9.128, 21.935], [6.317, 7.382, 23.893], [3.942, 3.821, 18.683], [5.451, 9.315, 18.411], [6.312, 3.885, 23.891], [2.358, 5.637, 23.522], [10.382, 7.253, 16.56], [1.105, 2.13, 21.934], [8.435, 2.083, 18.607], [1.238, 5.737, 16.447], [6.356, 5.632, 21.934], [2.018, 3.854, 16.138], [1.106, 5.63, 21.937], [10.392, 3.874, 20.289], [5.557, 3.359, 13.282], [3.504, 0.388, 23.941], [9.078, 2.129, 22.127], [7.948, 8.886, 18.048], [1.067, 7.381, 23.898], [1.063, 0.386, 23.892], [7.7, 0.213, 19.915], [6.417, 5.712, 19.803], [5.224, 3.923, 20.317], [10.194, 0.381, 22.417], [1.278, 2.097, 16.296], [4.574, 1.355, 14.323], [0.16, 0.611, 16.993], [9.082, 3.095, 12.876], [2.523, 3.823, 20.116], [9.525, 6.09, 11.31], [4.872, 0.333, 16.606], [7.822, 7.187, 19.902], [2.83, 9.239, 18.105], [5.732, 5.145, 13.308], [2.655, 7.139, 16.304], [10.488, 9.043, 18.442], [7.692, 8.22, 15.313], [5.352, 5.235, 15.298], [7.005, 5.708, 11.987], [9.267, 3.791, 18.428], [5.46, 7.685, 16.628], [7.729, 6.126, 17.438], [6.357, 9.66, 16.595], [0.19, 5.225, 14.665], [6.715, 6.421, 15.858], [5.966, 9.827, 14.593], [10.466, 5.469, 18.28], [9.344, 4.014, 14.615], [1.307, 9.218, 16.046]]}, "structure_after_r2SCAN": {"cell_angstrom": [10.5, 10.5, 29.0], "elements": "Si O O Si O O Si O O O O O O O O O O O Si Si O Si O O O O Si Si O O Si O O Si Si O Si O Si Si O O O O Si Si O O O O O O O Si Si O O O Si Si Si O O Si O O O Si O O O Si O Hf Hf O Hf O O O Hf O O Hf O O O O O O Hf Hf Hf O O O O Hf O Hf Hf O O Hf Hf O O Hf O Hf Hf O Hf O Hf O Hf O O O O O Hf O O Hf O O O Hf O O O O O O O O O O O Hf O Hf Ta Sr O O O O O O O Ta O O O O O Ta O O Ta O Ta O O Ta Sr", "tags": "1101100101110010011011110110010001000101000001111001001000110110100010101112221221122122211212112222111212211222211211112211221211212112212211121111111111111111111111111", "positions_angstrom": [[3.919, 9.794, 11.244], [3.438, 6.616, 9.656], [6.627, 9.704, 5.194], [9.22, 1.952, 11.667], [5.762, 7.24, 13.832], [6.718, 4.893, 7.388], [4.509, 2.993, 8.101], [5.872, 2.961, 8.987], [7.6, 8.615, 7.486], [0.023, 0.968, 12.056], [4.138, 5.677, 12.118], [6.738, 9.696, 9.857], [5.556, 5.339, 5.051], [1.045, 4.351, 5.712], [3.959, 9.788, 9.646], [8.348, 3.036, 8.051], [1.243, 9.675, 5.325], [7.768, 4.642, 9.872], [0.482, 6.126, 10.72], [0.204, 8.68, 6.101], [3.731, 8.268, 11.71], [6.887, 10.225, 11.389], [2.713, 0.226, 11.876], [0.503, 7.325, 9.636], [4.457, 6.346, 7.17], [2.477, 7.671, 19.375], [3.277, 6.743, 11.286], [7.862, 9.688, 6.271], [9.864, 2.401, 6.014], [0.816, 4.662, 10.114], [4.021, 10.445, 8.211], [7.293, 3.114, 5.603], [2.915, 6.08, 5.078], [0.63, 3.124, 9.654], [3.371, 5.82, 8.233], [4.822, 3.277, 6.522], [7.117, 3.914, 8.632], [7.878, 0.997, 11.536], [1.555, 5.878, 5.967], [7.947, 5.987, 10.73], [3.652, 4.265, 8.65], [3.831, 10.454, 5.09], [1.917, 5.953, 7.548], [3.85, 1.557, 8.3], [6.113, 4.17, 6.049], [1.324, 0.694, 11.102], [7.566, 7.174, 9.691], [8.957, 4.239, 16.261], [5.292, 0.038, 11.765], [1.891, 1.73, 5.943], [5.171, 9.845, 7.229], [1.698, 2.083, 10.341], [8.015, 0.734, 6.759], [0.844, 2.901, 6.448], [6.678, 8.558, 13.788], [9.223, 9.119, 5.593], [2.683, 10.059, 7.375], [0.941, 3.118, 8.061], [0.18, 8.856, 9.29], [7.739, 8.657, 9.111], [2.395, 0.167, 5.888], [1.707, 6.523, 11.712], [7.358, 8.992, 12.364], [8.362, 2.306, 6.58], [1.068, 9.951, 10.082], [4.749, 7.971, 5.171], [0.517, 7.113, 5.71], [4.431, 6.442, 5.556], [9.158, 9.232, 9.636], [0.293, 8.938, 7.708], [9.708, 2.546, 10.216], [5.069, 9.499, 5.63], [0.38, 3.128, 17.766], [6.696, 2.382, 19.424], [9.104, 0.475, 17.869], [3.808, 9.477, 21.694], [4.926, 7.729, 21.983], [6.291, 0.726, 23.456], [5.231, 7.691, 19.758], [3.807, 5.982, 21.695], [4.923, 0.728, 21.981], [2.518, 0.706, 19.581], [5.155, 5.824, 17.662], [7.589, 9.471, 23.084], [3.808, 2.48, 21.693], [10.481, 7.578, 19.802], [9.059, 5.975, 21.695], [6.335, 2.472, 21.497], [8.733, 0.722, 23.506], [2.776, 2.397, 17.665], [9.331, 7.642, 17.955], [2.341, 9.476, 23.088], [1.34, 5.914, 19.459], [3.484, 4.23, 23.507], [2.586, 5.767, 17.76], [7.738, 0.673, 16.268], [8.733, 4.22, 23.505], [4.923, 4.23, 21.981], [8.738, 7.724, 23.512], [7.586, 2.471, 23.082], [4.09, 0.766, 18.132], [10.451, 0.826, 19.726], [2.311, 1.252, 14.968], [2.338, 2.478, 23.083], [3.657, 7.594, 17.602], [1.042, 4.228, 23.457], [9.06, 9.471, 21.694], [1.438, 9.466, 19.382], [7.504, 5.328, 14.432], [10.177, 7.723, 21.986], [10.173, 4.223, 21.982], [1.089, 9.467, 21.504], [7.588, 5.972, 23.084], [10.373, 2.774, 14.704], [6.747, 9.242, 19.505], [3.49, 7.73, 23.514], [1.355, 2.392, 19.408], [7.709, 4.383, 19.347], [5.338, 2.591, 17.97], [5.176, 0.886, 19.889], [6.337, 9.47, 21.5], [6.296, 7.724, 23.457], [3.932, 4.136, 18.21], [5.504, 9.73, 18.037], [6.292, 4.226, 23.455], [2.338, 5.978, 23.087], [10.281, 7.556, 16.161], [1.085, 2.472, 21.499], [8.411, 2.4, 18.176], [1.133, 6.046, 16.017], [6.336, 5.973, 21.499], [1.943, 4.19, 15.728], [1.086, 5.972, 21.501], [10.374, 4.222, 19.882], [5.599, 3.393, 13.058], [3.484, 0.729, 23.506], [9.058, 2.471, 21.691], [7.934, 9.175, 17.68], [1.047, 7.723, 23.462], [1.042, 0.728, 23.456], [7.696, 0.541, 19.516], [6.463, 6.04, 19.314], [5.164, 4.334, 19.842], [10.174, 0.722, 21.982], [1.262, 2.417, 15.932], [4.502, 1.444, 13.946], [0.168, 0.945, 16.659], [8.905, 3.189, 12.66], [2.505, 4.128, 19.667], [9.471, 6.106, 11.312], [4.892, 0.62, 16.192], [7.838, 7.53, 19.603], [2.834, 9.541, 17.695], [5.665, 5.175, 13.204], [2.544, 7.446, 15.908], [10.475, 9.356, 18.023], [7.528, 8.258, 15.166], [5.108, 5.224, 15.134], [6.92, 5.868, 11.919], [9.241, 4.112, 18.125], [5.323, 7.991, 16.372], [7.64, 6.318, 17.339], [6.39, 9.909, 16.246], [0.015, 5.499, 14.276], [6.371, 6.464, 15.833], [5.904, 9.897, 14.287], [10.471, 5.785, 17.881], [9.205, 4.252, 14.333], [1.239, 9.525, 15.664]]}, "run_times": ["melt and quench of 2 cells with the learned potential PET-MAD, 64 runs (169 atoms): 2,132 to 3,980 s each on 4 vCPUs (AMD EPYC, Intel Xeon).", "r²SCAN relaxation, 128 runs (169 atoms): 130 to 752 s each on 16 vCPUs (AMD EPYC, Intel Xeon).", "HSE06 single point, 4 runs (169 atoms): 419 to 652 s each on 16 vCPUs (AMD EPYC)."]}